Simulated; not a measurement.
{"formula": "Ba2Pd3ZnSb4", "space_group": "P-4m2", "property": "plasma frequency and Fermi velocity", "method": {"name": "r²SCAN+rVV10", "program": "The DFT code and BoltzTraP2 26.3.1", "known_error": "In our tests on 28 metals, its plasma frequencies missed the measured ones by 13% in the median and were mostly too high, most of all in the magnets Fe and FeSn, at 1.7 and 2.6 times the measured."}, "notes": ["BoltzTraP2 interpolated the bands from 1365 irreducible k-points. The sums over the Fermi surface are at 300 K, without spin–orbit coupling. The plasma frequency is Drude's, unscreened. All electrons are taken to have one mean free path λ, which isn't calculated. Correlations that make electrons heavier are left out."], "values": {"plasma_frequency_eV": 3.62, "rms_fermi_velocity_1e5_m_per_s": 5.84, "resistivity_times_mean_free_path_1e-16_ohm_m2": 23.2, "lowest_plasma_frequency_eV": 2.22, "highest_plasma_frequency_eV": 4.15, "resistivity_times_mean_free_path_along_best_axis_1e-16_ohm_m2": 18.0, "resistivity_times_mean_free_path_along_worst_axis_1e-16_ohm_m2": 55.1}, "structure": {"cell": {"a": 4.726, "c": 10.918}, "sites": [["Ba", "2g", 0, 0.5, 0.2475], ["Pd", "1a", 0, 0, 0], ["Pd", "2g", 0, 0.5, 0.6213], ["Zn", "1b", 0.5, 0.5, 0], ["Sb", "1c", 0.5, 0.5, 0.5], ["Sb", "1d", 0, 0, 0.5], ["Sb", "2g", 0, 0.5, 0.869]], "relaxed_in": "r²SCAN+rVV10", "starting_structure": "a calculated one from the Alexandria database"}, "ground_state": {"method": "r²SCAN+rVV10", "program": "dft", "energy_above_hull_meV_per_atom": 32, "magnetic_order": "none"}, "notes_on_the_results": {"notes": ["The plasma frequency is 4.15 eV in the ab plane and 2.22 along c, with a root mean square of 3.62. On their own k-mesh, these sums have 0.36 states per eV and atom at the Fermi level.", "The resistivity times λ is 18.0 × 10⁻¹⁶ Ω m² in the ab plane and 55.1 along c, with a harmonic mean of 23.2."]}, "run_times": {"this_property": ["r²SCAN+rVV10 single point with band energies, 9 runs (10 atoms, 196 k-points): from 10 s (bands at 40 k-points) to 67 s (bands at 1,365 k-points) on 16 vCPUs, summing to 4.9 min.", "BoltzTraP2, band interpolation and Boltzmann transport, 5 runs (10 atoms, 6 bands): from 3 s (40 irreducible k-points) to 14 s (1,365 irreducible k-points) on 4 vCPUs (Intel Xeon), summing to 29 s.", "Together these used 80 vCPU-minutes."]}}